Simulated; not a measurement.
{"material": "amorphous Sc₀.₉Si₀.₁O₁.₅₅ on Si₃Ge", "family": "amorphous insulators on silicon, germanium and other cubic channels", "design": {"channel": "Si3Ge", "host": "Sc", "guest": "Si", "share": 0.1, "nitrogen": 0}, "what": "one cell of amorphous Sc₀.₉Si₀.₁O₁.₅₅", "formula": "Sc38O65Si4", "method": "Quenched from the melt with the learned potential PET-MAD, which also gave the vibrations, and relaxed with its cell in r²SCAN (our DFT code). The gap with vibrations is from one snapshot, so its difference from the gap at rest is noisy. A gap is at Γ. It passes over one filled level for every 20 anions, and up to as many empty ones that are spread over fewer than ten atoms. Our DFT code is version 0.2.0, and VASP is version 6.6.1, in our patched build r10. PET-MAD gives forces in two ways, as the gradient of its energy and by a quicker direct prediction, which needn't agree with it. This cell was quenched with the gradient, and the glasses in the method's own check against measurements with the direct forces. The optical permittivity is from r²SCAN in VASP.", "check_against_measurements": {"summary": "This method failed its check, against internal photoemission from one group on 12 channels and photoemission from seven groups on silicon. Between channels, a change in the insulator's conduction edge over the channel's valence edge was 0.68 eV off (root mean square), where 0.5 was allowed and predicting no change gives 0.70. A change of insulator was 0.69 eV off for electrons, against 0.64, and 0.87 for holes, against 0.92. Without silica, both were about twice as far off as predicting no change. Against internal photoemission, the conduction edges of insulators other than silica lay 0.5 eV too low on silicon, on average, and 0.5 eV too high on germanium. Barriers for holes were 0.7 eV too high on average, and Al₂O₃'s and HfO₂'s on silicon 0.9 to 2.3 eV too high. Nine of the alloy channels weren't compared, SiGe among them. The channel's gap, which the barrier for electrons subtracts, is unchecked, as are the density, the permittivity and the bonds.", "properties": {}}, "caveats": ["By our own rule, a cell is partly crystallised if its cations' strongest Bragg peak is over half a perfect crystal's. Glassy ones have 0.15 to 0.4 of it, and some lie between.", "The hybrid's gaps of these glasses can miss those of real films by about 2 eV either way. Silica's is 9.9 eV against a measured 8.9 (Afanas'ev and Stesmans, 2000)."], "quench_ps": 14.1, "partly_crystallised": false, "density_g_cm3": 3.569, "optical_permittivity_zz": 3.959, "gap_ev": {"r2scan": 4.158, "hse06": 5.385, "dielectric_dependent_pbe0": 6.18, "dielectric_dependent_pbe0_with_vibrations": 6.154}, "cations": {"Sc": {"anions_around": 5.974, "median_bond_angstrom": 2.111}, "Si": {"anions_around": 4.0, "median_bond_angstrom": 1.647}}, "largest_force_left_ev_angstrom": 0.016, "structure_from_learned_potential": {"lattice_angstrom": [[11.028, 0.0, 0.0], [0.0, 11.028, 0.0], [0.0, 0.0, 11.028]], "sites_fractional": [["Sc", 0.5284, 0.5811, 0.3487], ["O", 0.0119, 0.8236, 0.179], ["O", 0.8715, 0.1913, 0.8975], ["Sc", 0.2214, 0.7993, 0.8012], ["Si", 0.2075, 0.019, 0.0212], ["O", 0.0648, 0.1125, 0.7817], ["O", 0.6252, 0.9153, 0.035], ["Sc", 0.6689, 0.7934, 0.3975], ["O", 0.42, 0.984, 0.5618], ["O", 0.6263, 0.2672, 0.8487], ["O", 0.269, 0.2633, 0.2589], ["O", 0.9662, 0.9314, 0.6633], ["O", 0.2142, 0.4594, 0.1375], ["O", 0.5267, 0.5699, 0.1631], ["Sc", 0.7389, 0.0059, 0.1688], ["Sc", 0.6916, 0.8018, 0.8619], ["Sc", 0.4116, 0.6045, 0.8725], ["O", 0.35, 0.5225, 0.3571], ["Sc", 0.1669, 0.5569, 0.3034], ["Sc", 0.4931, 0.3437, 0.5301], ["O", 0.3201, 0.9471, 0.7981], ["Sc", 0.0178, 0.4658, 0.6136], ["Sc", 0.6992, 0.1074, 0.9151], ["Sc", 0.8646, 0.3017, 0.0423], ["O", 0.1894, 0.0854, 0.5658], ["O", 0.8879, 0.0505, 0.2764], ["O", 0.7289, 0.1773, 0.0915], ["Sc", 0.3765, 0.4043, 0.2155], ["O", 0.8512, 0.4589, 0.5029], ["O", 0.6156, 0.2158, 0.5561], ["O", 0.5561, 0.8714, 0.7703], ["O", 0.5103, 0.0898, 0.9289], ["Sc", 0.324, 0.0805, 0.6757], ["Sc", 0.9452, 0.9888, 0.8602], ["O", 0.0372, 0.8309, 0.4116], ["Sc", 0.7481, 0.6006, 0.5889], ["O", 0.4978, 0.3177, 0.103], ["O", 0.498, 0.7335, 0.9649], ["O", 0.5122, 0.7818, 0.2906], ["Sc", 0.4429, 0.2463, 0.9338], ["Sc", 0.543, 0.0808, 0.4636], ["O", 0.8884, 0.7935, 0.8702], ["Sc", 0.8333, 0.467, 0.3199], ["Sc", 0.1485, 0.2543, 0.1228], ["Sc", 0.133, 0.5081, 0.961], ["Sc", 0.0021, 0.7762, 0.5814], ["O", 0.7636, 0.8263, 0.2317], ["Sc", 0.3336, 0.8276, 0.3268], ["O", 0.7288, 0.6124, 0.3391], ["O", 0.3747, 0.6984, 0.7258], ["Sc", 0.7856, 0.2838, 0.5545], ["Sc", 0.0619, 0.9655, 0.2866], ["Sc", 0.9119, 0.7355, 0.3214], ["O", 0.7524, 0.407, 0.1575], ["Sc", 0.4821, 0.8199, 0.614], ["O", 0.838, 0.1034, 0.5477], ["O", 0.245, 0.6723, 0.9366], ["O", 0.2433, 0.9839, 0.3281], ["O", 0.1514, 0.7211, 0.6623], ["O", 0.9239, 0.6217, 0.6558], ["O", 0.6069, 0.0925, 0.2896], ["O", 0.0485, 0.3398, 0.9914], ["O", 0.0449, 0.1598, 0.398], ["O", 0.7192, 0.6571, 0.7601], ["O", 0.2985, 0.4383, 0.8672], ["O", 0.3956, 0.2077, 0.4768], ["O", 0.7336, 0.673, 0.0273], ["O", 0.554, 0.4816, 0.8821], ["O", 0.373, 0.456, 0.6339], ["Sc", 0.6312, 0.2634, 0.226], ["O", 0.5818, 0.671, 0.5167], ["O", 0.3466, 0.7551, 0.4855], ["Sc", 0.8908, 0.6093, 0.8402], ["Si", 0.925, 0.1877, 0.314], ["O", 0.9729, 0.2698, 0.1994], ["O", 0.5564, 0.392, 0.3601], ["O", 0.2628, 0.1541, 0.9852], ["Si", 0.2981, 0.3724, 0.7323], ["O", 0.3079, 0.9156, 0.0611], ["O", 0.7627, 0.9849, 0.7931], ["O", 0.7821, 0.4422, 0.902], ["O", 0.1328, 0.5408, 0.4883], ["O", 0.378, 0.2484, 0.7505], ["O", 0.2279, 0.7144, 0.2334], ["O", 0.8233, 0.7752, 0.501], ["Sc", 0.0195, 0.2806, 0.8157], ["Sc", 0.2803, 0.6173, 0.5719], ["O", 0.1184, 0.9196, 0.9414], ["O", 0.0274, 0.4853, 0.8085], ["Si", 0.6639, 0.4051, 0.8141], ["O", 0.8566, 0.9696, 0.0263], ["Sc", 0.4575, 0.9187, 0.9252], ["O", 0.0173, 0.6454, 0.0085], ["Sc", 0.6496, 0.5074, 0.0469], ["Sc", 0.1593, 0.7653, 0.0739], ["Sc", 0.8827, 0.7898, 0.0535], ["Sc", 0.5907, 0.7561, 0.1229], ["O", 0.9435, 0.2914, 0.6474], ["O", 0.9782, 0.5709, 0.2845], ["O", 0.678, 0.4245, 0.6683], ["O", 0.1647, 0.3447, 0.6843], ["Sc", 0.2418, 0.1481, 0.402], ["O", 0.1164, 0.0652, 0.1304], ["O", 0.8106, 0.2699, 0.3619], ["Sc", 0.0171, 0.1106, 0.6037], ["Sc", 0.7844, 0.9529, 0.6146], ["O", 0.6319, 0.924, 0.5134]]}, "structure_after_r2scan": {"lattice_angstrom": [[11.133, -0.139, 0.189], [-0.139, 10.907, -0.082], [0.189, -0.082, 10.967]], "sites_fractional": [["Sc", 0.4979, 0.5907, 0.3652], ["O", 0.0151, 0.8245, 0.18], ["O", 0.8688, 0.1939, 0.8982], ["Sc", 0.2228, 0.806, 0.804], ["Si", 0.2051, 0.0254, 0.014], ["O", 0.0645, 0.116, 0.7809], ["O", 0.6275, 0.9173, 0.0331], ["Sc", 0.6748, 0.7898, 0.399], ["O", 0.4044, 0.9515, 0.5224], ["O", 0.6246, 0.2638, 0.8428], ["O", 0.2739, 0.2632, 0.2477], ["O", 0.9621, 0.936, 0.666], ["O", 0.2128, 0.4635, 0.1328], ["O", 0.5235, 0.573, 0.1753], ["Sc", 0.7433, 0.006, 0.1698], ["Sc", 0.6928, 0.8002, 0.8655], ["Sc", 0.4081, 0.6038, 0.8734], ["O", 0.3388, 0.5062, 0.3507], ["Sc", 0.1699, 0.564, 0.3058], ["Sc", 0.5024, 0.3369, 0.5398], ["O", 0.3333, 0.948, 0.7807], ["Sc", 0.0127, 0.4638, 0.612], ["Sc", 0.697, 0.1091, 0.9185], ["Sc", 0.8649, 0.3036, 0.0463], ["O", 0.1872, 0.081, 0.5583], ["O", 0.8903, 0.0493, 0.2776], ["O", 0.7299, 0.1788, 0.0951], ["Sc", 0.374, 0.4115, 0.2004], ["O", 0.854, 0.4534, 0.5055], ["O", 0.6165, 0.2026, 0.5564], ["O", 0.561, 0.8653, 0.767], ["O", 0.5097, 0.0904, 0.9372], ["Sc", 0.328, 0.0761, 0.6496], ["Sc", 0.9442, 0.9897, 0.8601], ["O", 0.0412, 0.8331, 0.4137], ["Sc", 0.751, 0.5995, 0.5844], ["O", 0.5097, 0.3276, 0.0975], ["O", 0.4928, 0.7339, 0.9691], ["O", 0.5143, 0.7903, 0.3001], ["Sc", 0.4444, 0.2467, 0.9282], ["Sc", 0.5442, 0.0699, 0.4561], ["O", 0.887, 0.7929, 0.8706], ["Sc", 0.8401, 0.4659, 0.3219], ["Sc", 0.1476, 0.2611, 0.1193], ["Sc", 0.1272, 0.5139, 0.9593], ["Sc", 0.0019, 0.7804, 0.5846], ["O", 0.7652, 0.8245, 0.2303], ["Sc", 0.3394, 0.8425, 0.3557], ["O", 0.7521, 0.6176, 0.3544], ["O", 0.371, 0.6956, 0.728], ["Sc", 0.7852, 0.2771, 0.5566], ["Sc", 0.064, 0.9699, 0.2882], ["Sc", 0.9153, 0.7351, 0.3237], ["O", 0.7521, 0.4115, 0.1611], ["Sc", 0.4841, 0.8101, 0.6141], ["O", 0.8418, 0.1, 0.545], ["O", 0.2436, 0.6745, 0.9394], ["O", 0.2426, 0.9911, 0.322], ["O", 0.154, 0.7345, 0.6609], ["O", 0.9239, 0.622, 0.6544], ["O", 0.6059, 0.0936, 0.287], ["O", 0.0463, 0.3425, 0.9912], ["O", 0.0463, 0.1668, 0.3958], ["O", 0.7192, 0.6532, 0.7604], ["O", 0.2937, 0.4376, 0.8646], ["O", 0.397, 0.1933, 0.4873], ["O", 0.7268, 0.6727, 0.0278], ["O", 0.5476, 0.4777, 0.8848], ["O", 0.3756, 0.4525, 0.6316], ["Sc", 0.6283, 0.2687, 0.2299], ["O", 0.5862, 0.67, 0.5212], ["O", 0.3636, 0.7117, 0.4761], ["Sc", 0.8864, 0.6081, 0.8398], ["Si", 0.9259, 0.1886, 0.3159], ["O", 0.9728, 0.2745, 0.2012], ["O", 0.5571, 0.3965, 0.3729], ["O", 0.2631, 0.1617, 0.9795], ["Si", 0.2968, 0.3674, 0.7302], ["O", 0.3031, 0.9213, 0.0482], ["O", 0.7624, 0.9829, 0.7997], ["O", 0.7752, 0.4431, 0.8992], ["O", 0.1303, 0.5415, 0.4903], ["O", 0.3759, 0.2438, 0.745], ["O", 0.2375, 0.7262, 0.2423], ["O", 0.8246, 0.7838, 0.5093], ["Sc", 0.0172, 0.2835, 0.8154], ["Sc", 0.2717, 0.6074, 0.5849], ["O", 0.1191, 0.9251, 0.9331], ["O", 0.025, 0.4875, 0.8063], ["Si", 0.6592, 0.4058, 0.8127], ["O", 0.8625, 0.9696, 0.0307], ["Sc", 0.4584, 0.9186, 0.921], ["O", 0.013, 0.6476, 0.0087], ["Sc", 0.6419, 0.5014, 0.0531], ["Sc", 0.1682, 0.7708, 0.0834], ["Sc", 0.8847, 0.7874, 0.0559], ["Sc", 0.5858, 0.7582, 0.1253], ["O", 0.9406, 0.2891, 0.6493], ["O", 0.986, 0.5721, 0.2856], ["O", 0.6697, 0.4214, 0.6648], ["O", 0.1651, 0.3447, 0.6796], ["Sc", 0.2442, 0.1571, 0.3957], ["O", 0.1155, 0.069, 0.1275], ["O", 0.8092, 0.2669, 0.3635], ["Sc", 0.017, 0.1117, 0.6031], ["Sc", 0.7815, 0.9507, 0.6176], ["O", 0.6315, 0.9234, 0.5175]]}, "run_times": ["r²SCAN and HSE06 on the channel's crystal in our DFT code (8 atoms): 120 s on 16 vCPUs (Intel Xeon).", "melt and quench of the insulator on the channel with PET-MAD, 10 runs (229 atoms): 1,013 to 1,483 s each on 16 vCPUs (AMD EPYC, Intel Xeon).", "r²SCAN relaxation of the stack in our DFT code, 10 runs (229 atoms): 141 to 618 s each on 16 vCPUs (AMD EPYC, Intel Xeon).", "melt, quench and vibrations of the glass with PET-MAD, on its energy's gradient, 6 runs (107 atoms): 3,267 to 3,553 s each on 4 vCPUs (AMD EPYC).", "r²SCAN relaxation of the glass in our DFT code, 6 runs (107 atoms): 120 to 359 s each on 16 vCPUs (AMD EPYC, Intel Xeon).", "levels of the glass in our DFT code, once with HSE06 and twice with dielectric-dependent PBE0, 6 runs (107 atoms): 250 to 1,252 s each on 16 vCPUs (AMD EPYC, Intel Xeon)."]}